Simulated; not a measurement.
{"formula": "C5H12ClN3O2", "space_group": "P2_1", "property": "Bader charges", "method": {"name": "r²SCAN+rVV10, with Bader's analysis of the density", "program": "our DFT code", "known_error": "In our tests on over 100 crystals, our DFT code's and VASP's mean charges of an element differed by 0.01 e in the median, and by about 0.3 e at most, in perchlorates, where our DFT code's match a calculation with all the electrons."}, "notes": ["Sites are numbered by element in the order of the structure's list, and are given only where an element's atoms differ by 0.05 e or more.", "A Bader charge is not an oxidation state: in a salt it's usually smaller, and in an alloy it also counts how the atoms share the space.", "Our own script averages the atoms' charges, and gives any maximum of the density on a bond between two like atoms of a non-metal or metalloid to those atoms.", "The remaining notes are on the crystal's structure and ground state.", "In a crystal of molecules, the gap in r²SCAN+rVV10 was typically 35 to 45% narrower than by G₀W₀ in our tests."], "values": {"mean_charges_e": {"C": 0.69, "H": 0.31, "O": -1.27, "N": -1.27, "Cl": -0.77}, "charges_of_unlike_sites_e": {"C1": 0.3, "C2": 1.57, "C3": 0.02, "C4": -0.01, "C5": 1.55, "H1": 0.07, "H2": 0.09, "H3": 0.03, "H4": 0.51, "H5": 0.04, "H6": 0.48, "H7": 0.49, "H8": 0.49, "H9": 0.48, "H10": 0.04, "H11": 0.46, "H12": 0.49, "N1": -1.16, "N2": -1.31, "N3": -1.33}, "mean_basin_volumes_Å3": {"C": 6.7, "H": 4.1, "O": 17.3, "N": 14.6, "Cl": 31.8}}, "structure": {"cell": {"a": 7.664, "b": 4.85, "c": 10.473, "beta": 96.72}, "sites": [["C", "2a", 0.0612, 0, 0.2958], ["C", "2a", 0.0867, 0.3429, 0.6518], ["C", "2a", 0.1008, 0.8785, 0.1681], ["C", "2a", 0.2432, 0.0392, 0.1109], ["C", "2a", 0.2809, 0.931, 0.9815], ["H", "2a", -0.0207, 0.8853, 0.1025], ["H", "2a", 0.0271, 0.218, 0.2857], ["H", "2a", 0.1396, 0.6629, 0.1824], ["H", "2a", 0.18, 1.0104, 0.4863], ["H", "2a", 0.2112, 0.2588, 0.1026], ["H", "2a", 0.2535, 0.6731, 0.6797], ["H", "2a", 0.282, 0.794, 0.3919], ["H", "2a", 0.308, 0.1358, 0.3809], ["H", "2a", 0.343, 0.3739, 0.6226], ["H", "2a", 0.3686, 0.0278, 0.1732], ["H", "2a", 0.3918, 0.0565, 0.8232], ["H", "2a", 0.3468, 0.3209, 0.9286], ["O", "2a", 0.0614, 0.1016, 0.6137], ["O", "2a", 0.2587, 0.6859, 0.9506], ["N", "2a", 0.2177, 0.9817, 0.3949], ["N", "2a", 0.2369, 0.4766, 0.6486], ["N", "2a", 0.3451, 0.1175, 0.9056], ["Cl", "2a", 0.4705, 0.4783, 0.3577]], "relaxed_in": "r²SCAN+rVV10", "starting_structure": "a measured one from the Crystallography Open Database"}, "ground_state": {"method": "r²SCAN+rVV10", "program": "our DFT code", "energy_above_hull_meV_per_atom": 89, "magnetic_order": "none"}, "notes_on_the_results": {"notes": ["The remaining notes are on the crystal's structure and ground state.", "Its volume ends 5% smaller than in the measured structure from which it began. The calculation leaves out thermal and zero-point expansion."]}, "run_times": {"this_property": ["Our DFT code, r²SCAN+rVV10 single point with Bader charges (46 atoms, 96 k-points): 26 s on 16 vCPUs (AMD EPYC)."]}}